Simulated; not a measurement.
{"material": "HfNi₂Ga on CdZnTe₂(110)", "family": "metallic compounds on III–V and II–VI semiconductors", "design": {"semiconductor": "CdZnTe2", "face": "(110)", "contact": "HfNi2Ga"}, "name": "HfNi₂Ga on CdZnTe₂(110)", "semiconductor": "CdZnTe2", "semiconductor_face": "(110)", "contact": "HfNi2Ga", "contact_structure": "relaxed from COD 1523077", "contact_space_group": "Fm-3m", "spin": "none, so any magnetic order is left out", "terminating_element": null, "segregated_element": null, "method": "Periodic cells of alternating semiconductor and contact, each with two interfaces and its own orientation of the contact, which takes the strain. The learned potential PET-MAD chose each cell's endings and arrangement. Our DFT code then relaxed all but the semiconductor's middle in r²SCAN (PAW, 480 eV). A barrier joins r²SCAN's Fermi level to the bulk's HSE06 band edges through the electrostatic potential in that middle, with spin–orbit coupling in the valence edge. It and the interface energy are means of the cell's two interfaces. The interface energy is against the bulk semiconductor and the strained contact, whose strain energy is the learned potential's, at the chemical potentials given, and against the pure element for any added atoms. A relaxation has settled once its forces are under 0.12 eV/Å and the next step promises under 0.03 eV, or once they are under 0.35 eV/Å and two steps have gained under 0.03 eV.", "check_against_measurements": {"summary": "This method failed its comparison with measurements on such contacts. Against 47 published barriers of cleanly laid contacts on III–V crystals, nearly all pure metals and two on an antimony-covered face, it was 0.30 eV off (root mean square), and 0.19 eV too low on average. The difference between two contacts on one crystal was 0.22 eV off, which is worse than the 0.17 eV of predicting none, though the difference between two semiconductors under one metal did beat that. These compounds, the ordered alloys and interface energies are unchecked. So these values are this method's, and aren't known to be a real contact's.", "properties": {}}, "notes": ["every interface is clean and at 0 K; the search lets the outer 3 to 4 Å of each crystal mix, which for a reactive metal can take up most or all of the contact, as that may be only 11 Å thick", "the search is short and can miss the lowest arrangement, and the barriers have no image lowering or band bending", "the k-mesh is shifted to leave out the zone's centre, so states at a band's very edge aren't sampled; a negative barrier means that the Fermi level lies in the band, and its size is rough", "VASP supplied the band edges' small steps from the k-mesh to the true extrema, and the spin–orbit shift", "CdZnTe₂ is an ordered crystal, which stands for the alloy with equal parts", "a parent compound's calculated gap is 0.2 to 0.4 eV too narrow, so this crystal's is probably narrower than the real alloy's", "the comparison with measurements above has no II–VI crystal; in a separate one, electron barriers on ZnS, ZnTe and CdTe were nearly 0.4 eV too low"], "caution": "Some of these results are doubtful; see the notes after them.", "electron_barrier_eV": 0.62, "hole_barrier_eV": 0.86, "hse06_band_gap_eV": 1.48, "interface_energy_J_per_m2": 0.57, "values_are": "means over the cells", "cells_without_a_result": 0, "barrier_standard_error_eV": 0.17, "barrier_standard_error_is": "from the difference between a cell's two interfaces", "chemical_potentials_against_the_elements_eV": {"Cd": -0.74, "Zn": -0.74, "Te": -0.37, "Hf": -0.74, "Ni": -0.37, "Ga": -0.74}, "cells": [{"contact_face": "(110)", "contact_strains_percent": [5.9, 4.9], "area_angstrom2": 57.0, "formula": "Cd12Ga14Hf15Ni28Te30Zn12", "electron_barrier_eV": 0.7, "hole_barrier_eV": 0.78, "interface_energy_J_per_m2": 0.25, "rough_electron_barriers_at_the_semiconductors_upper_and_lower_faces_from_the_field_in_its_middle_eV": [1.21, 0.19], "k_mesh": [4, 4, 1], "largest_force_eV_per_angstrom": 0.071, "relaxation_settled": true, "thickest_mixed_layer_angstrom": 0.6, "contact_atoms": 57, "contact_atoms_over_3.6_angstrom_from_the_semiconductors": 38, "structure_from_the_learned_potential": {"lattice_angstrom": [[4.468, 6.376, 0.0], [-4.468, 6.376, 0.0], [-2.31, -3.247, 45.724]], "species": ["Hf", "Hf", "Ni", "Ga", "Ni", "Ga", "Ni", "Ni", "Ga", "Ni", "Ga", "Ni", "Ni", "Ni", "Hf", "Hf", "Te", "Te", "Hf", "Te", "Te", "Zn", "Te", "Zn", "Cd", "Te", "Te", "Cd", "Zn", "Te", "Zn", "Te", "Te", "Cd", "Te", "Cd", "Zn", "Te", "Zn", "Te", "Te", "Cd", "Te", "Cd", "Zn", "Te", "Zn", "Te", "Te", "Cd", "Te", "Cd", "Zn", "Te", "Zn", "Te", "Te", "Cd", "Te", "Cd", "Te", "Te", "Zn", "Zn", "Cd", "Cd", "Te", "Te", "Te", "Te", "Te", "Hf", "Hf", "Ni", "Ni", "Ga", "Ni", "Ni", "Ga", "Ni", "Ni", "Hf", "Ga", "Ga", "Ni", "Ni", "Hf", "Ni", "Ni", "Ga", "Ga", "Hf", "Hf", "Ni", "Ni", "Ni", "Ni", "Ga", "Ga", "Hf", "Hf", "Ni", "Ni", "Ni", "Ni", "Ga", "Ga", "Hf", "Hf", "Ni", "Ni"], "cartesian_positions_angstrom": [[-0.12, 2.252, -19.028], [-0.306, 8.658, -18.988], [2.038, 6.845, -18.862], [-0.237, 5.398, -18.71], [-2.487, 4.063, -18.897], [-0.241, 11.794, -18.694], [-2.5, 6.863, -18.617], [1.987, 4.101, -18.377], [2.154, 8.681, -17.269], [-0.5, 7.187, -16.972], [-2.524, 8.594, -16.865], [-0.331, 10.054, -16.854], [-0.137, 0.835, -16.866], [-0.144, 3.554, -16.804], [-2.391, 5.331, -16.614], [1.767, 5.69, -16.508], [0.622, 8.352, -15.058], [-0.292, 11.909, -14.782], [-0.968, 2.005, -14.715], [-0.298, 4.756, -14.429], [-2.316, 8.008, -12.609], [-0.137, 6.491, -12.186], [2.309, 7.811, -12.088], [-4.337, 6.493, -11.979], [-2.285, 9.499, -10.2], [0.023, 4.964, -10.035], [-0.007, 11.2, -10.004], [-2.165, 3.248, -9.909], [-4.456, 6.364, -7.79], [-2.254, 7.87, -7.885], [-0.02, 6.407, -7.769], [2.244, 7.817, -7.791], [0.0, 11.288, -5.585], [2.234, 3.188, -5.585], [0.0, 4.912, -5.585], [2.234, 9.564, -5.585], [-4.468, 6.376, -3.351], [-2.234, 7.841, -3.351], [0.0, 6.376, -3.351], [2.234, 7.841, -3.351], [0.0, 11.288, -1.117], [2.234, 3.188, -1.117], [0.0, 4.912, -1.117], [2.234, 9.564, -1.117], [-4.468, 6.376, 1.117], [-2.234, 7.841, 1.117], [0.0, 6.376, 1.117], [2.234, 7.841, 1.117], [0.0, 11.288, 3.351], [2.234, 3.188, 3.351], [0.0, 4.912, 3.351], [2.234, 9.564, 3.351], [-4.468, 6.376, 5.585], [-2.234, 7.841, 5.585], [0.0, 6.376, 5.585], [2.234, 7.841, 5.585], [0.011, 11.305, 7.839], [2.25, 3.192, 7.825], [0.001, 4.9, 7.766], [2.233, 9.555, 7.836], [2.239, 7.81, 10.048], [-2.222, 7.835, 10.045], [-0.002, 6.346, 9.999], [0.019, 12.709, 10.149], [2.289, 3.504, 11.939], [-2.264, 3.446, 11.977], [0.003, 5.034, 12.227], [0.025, 11.474, 12.469], [1.766, 8.087, 14.86], [-2.683, 8.976, 14.918], [-1.62, 5.349, 15.476], [-0.498, 2.563, 16.697], [-0.475, 8.126, 16.71], [1.443, 9.922, 16.704], [-3.038, 7.12, 16.709], [-0.336, 11.721, 16.925], [2.246, 6.858, 17.104], [2.25, 3.84, 17.127], [0.392, 5.346, 17.206], [-0.127, 9.94, 18.618], [-0.14, 0.763, 18.611], [-2.29, 5.339, 18.536], [-2.466, 8.491, 18.854], [1.994, 8.561, 18.853], [-0.02, 3.729, 18.998], [-0.04, 6.952, 19.02], [2.236, 5.353, 19.249], [-2.273, 6.909, 20.808], [1.647, 7.163, 21.03], [0.203, 11.744, 20.645], [-0.282, 5.318, 20.91], [-0.331, 8.735, 20.895], [-0.333, 1.959, 20.879], [1.659, 3.519, 21.013], [-2.319, 3.77, 20.806], [-0.391, 10.488, 22.709], [-0.319, 3.738, 22.924], [-2.557, 8.427, 22.855], [1.966, 8.646, 22.86], [-2.518, 5.345, 23.01], [1.858, 5.333, 22.936], [-0.42, 0.265, 22.752], [-0.328, 6.922, 22.895], [-2.204, 7.175, 24.884], [1.622, 7.18, 24.829], [-0.298, 11.707, 24.903], [-0.295, 5.351, 24.953], [-0.293, 8.84, 24.78], [-0.294, 1.84, 24.888], [1.627, 3.507, 24.864], [-2.186, 3.528, 24.916]]}, "structure_relaxed_in_r2scan": {"lattice_angstrom": [[4.468, 6.376, 0.0], [-4.468, 6.376, 0.0], [-2.272, -3.159, 45.624]], "species": ["Hf", "Hf", "Ni", "Ga", "Ni", "Ga", "Ni", "Ni", "Ga", "Ni", "Ga", "Ni", "Ni", "Ni", "Hf", "Hf", "Te", "Te", "Hf", "Te", "Te", "Zn", "Te", "Zn", "Cd", "Te", "Te", "Cd", "Zn", "Te", "Zn", "Te", "Te", "Cd", "Te", "Cd", "Zn", "Te", "Zn", "Te", "Te", "Cd", "Te", "Cd", "Zn", "Te", "Zn", "Te", "Te", "Cd", "Te", "Cd", "Zn", "Te", "Zn", "Te", "Te", "Cd", "Te", "Cd", "Te", "Te", "Zn", "Zn", "Cd", "Cd", "Te", "Te", "Te", "Te", "Te", "Hf", "Hf", "Ni", "Ni", "Ga", "Ni", "Ni", "Ga", "Ni", "Ni", "Hf", "Ga", "Ga", "Ni", "Ni", "Hf", "Ni", "Ni", "Ga", "Ga", "Hf", "Hf", "Ni", "Ni", "Ni", "Ni", "Ga", "Ga", "Hf", "Hf", "Ni", "Ni", "Ni", "Ni", "Ga", "Ga", "Hf", "Hf", "Ni", "Ni"], "cartesian_positions_angstrom": [[0.054, 2.131, -19.162], [-0.105, 8.489, -18.44], [2.227, 6.733, -18.921], [-0.173, 5.311, -18.7], [-2.324, 3.894, -18.955], [-0.153, 11.667, -18.726], [-2.334, 6.694, -18.473], [2.116, 3.923, -18.464], [2.54, 8.524, -17.337], [-0.704, 6.648, -16.562], [-2.515, 8.473, -16.78], [-0.705, 10.28, -16.606], [-0.038, 0.685, -16.895], [0.007, 3.546, -16.892], [-2.637, 4.917, -16.605], [1.803, 5.699, -16.606], [0.717, 8.485, -15.38], [-0.421, 11.978, -14.672], [-0.804, 2.095, -14.774], [-0.42, 4.957, -14.533], [-2.462, 8.12, -12.64], [-0.217, 6.575, -12.266], [2.207, 7.942, -12.201], [-4.465, 6.624, -11.888], [-2.361, 9.572, -10.216], [-0.048, 5.056, -10.074], [-0.059, 11.252, -9.982], [-2.208, 3.287, -9.967], [-4.483, 6.394, -7.777], [-2.278, 7.906, -7.898], [-0.044, 6.425, -7.776], [2.218, 7.859, -7.816], [0.0, 11.288, -5.585], [2.234, 3.188, -5.585], [0.0, 4.912, -5.585], [2.234, 9.564, -5.585], [-4.468, 6.376, -3.351], [-2.234, 7.841, -3.351], [0.0, 6.376, -3.351], [2.234, 7.841, -3.351], [0.0, 11.288, -1.117], [2.234, 3.188, -1.117], [0.0, 4.912, -1.117], [2.234, 9.564, -1.117], [-4.468, 6.376, 1.117], [-2.234, 7.841, 1.117], [0.0, 6.376, 1.117], [2.234, 7.841, 1.117], [0.0, 11.288, 3.351], [2.234, 3.188, 3.351], [0.0, 4.912, 3.351], [2.234, 9.564, 3.351], [-4.468, 6.376, 5.585], [-2.234, 7.841, 5.585], [0.0, 6.376, 5.585], [2.234, 7.841, 5.585], [0.009, 11.309, 7.832], [2.249, 3.193, 7.825], [0.003, 4.903, 7.76], [2.231, 9.561, 7.829], [2.244, 7.817, 10.037], [-2.221, 7.84, 10.041], [-0.0, 6.353, 9.985], [0.02, 12.711, 10.142], [2.295, 3.515, 11.921], [-2.248, 3.493, 11.909], [0.018, 5.054, 12.217], [0.031, 11.476, 12.458], [1.71, 8.067, 14.905], [-2.757, 8.973, 14.949], [-1.627, 5.337, 15.54], [-0.541, 2.551, 16.732], [-0.527, 8.124, 16.728], [1.416, 9.909, 16.721], [-3.054, 7.121, 16.729], [-0.375, 11.707, 16.973], [2.221, 6.882, 17.17], [2.214, 3.794, 17.186], [0.404, 5.341, 17.221], [-0.128, 9.924, 18.656], [-0.127, 0.741, 18.651], [-2.318, 5.331, 18.545], [-2.436, 8.482, 18.899], [2.022, 8.563, 18.893], [0.008, 3.699, 19.035], [-0.006, 6.986, 19.039], [2.215, 5.344, 19.29], [-2.258, 6.874, 20.759], [1.716, 7.203, 21.083], [0.184, 11.714, 20.664], [-0.26, 5.337, 20.883], [-0.314, 8.745, 20.949], [-0.304, 1.94, 20.923], [1.728, 3.499, 21.109], [-2.258, 3.789, 20.761], [-0.52, 10.494, 22.816], [-0.352, 3.75, 22.895], [-2.568, 8.238, 22.876], [1.932, 8.786, 22.881], [-2.477, 5.325, 22.885], [1.782, 5.368, 22.928], [-0.488, 0.229, 22.819], [-0.366, 6.919, 22.894], [-2.273, 6.904, 24.985], [1.603, 7.24, 24.722], [0.168, 11.715, 25.051], [-0.294, 5.324, 24.914], [-0.375, 8.841, 24.773], [-0.358, 1.853, 24.808], [1.621, 3.464, 24.689], [-2.285, 3.748, 25.007]]}}, {"contact_face": "(100)", "contact_strains_percent": [4.9, -0.2], "area_angstrom2": 114.0, "formula": "Cd23Ga30Hf30Ni49Te51Zn23", "electron_barrier_eV": 0.53, "hole_barrier_eV": 0.94, "interface_energy_J_per_m2": 0.8, "k_mesh": [4, 2, 1], "largest_force_eV_per_angstrom": 0.079, "relaxation_settled": true, "thickest_mixed_layer_angstrom": 0.0, "contact_atoms": 109, "contact_atoms_over_3.6_angstrom_from_the_semiconductors": 81, "structure_from_the_learned_potential": {"lattice_angstrom": [[8.936, 0.0, 0.0], [0.0, 12.753, 0.0], [2.146, -4.443, 41.729]], "species": ["Ga", "Ga", "Ga", "Hf", "Ga", "Hf", "Ga", "Hf", "Hf", "Hf", "Ga", "Hf", "Ni", "Ni", "Ni", "Ni", "Ni", "Ni", "Ni", "Ni", "Ni", "Ni", "Ni", "Ni", "Ga", "Ga", "Ga", "Ga", "Ga", "Hf", "Hf", "Hf", "Ga", "Hf", "Hf", "Hf", "Ni", "Te", "Te", "Te", "Te", "Zn", "Zn", "Zn", "Te", "Te", "Te", "Cd", "Cd", "Te", "Te", "Cd", "Cd", "Zn", "Te", "Zn", "Te", "Zn", "Te", "Zn", "Te", "Te", "Cd", "Te", "Cd", "Te", "Cd", "Te", "Cd", "Zn", "Te", "Zn", "Te", "Zn", "Te", "Zn", "Te", "Te", "Cd", "Te", "Cd", "Te", "Cd", "Te", "Cd", "Zn", "Te", "Zn", "Te", "Zn", "Te", "Zn", "Te", "Te", "Cd", "Te", "Cd", "Te", "Cd", "Te", "Cd", "Zn", "Te", "Zn", "Te", "Zn", "Te", "Zn", "Te", "Te", "Cd", "Te", "Cd", "Te", "Cd", "Te", "Cd", "Zn", "Zn", "Zn", "Zn", "Te", "Te", "Te", "Te", "Te", "Te", "Cd", "Cd", "Cd", "Te", "Te", "Te", "Te", "Hf", "Hf", "Hf", "Hf", "Hf", "Ga", "Hf", "Ga", "Ga", "Ga", "Ga", "Ga", "Ni", "Ni", "Ni", "Ni", "Ni", "Ni", "Ni", "Ni", "Ni", "Ni", "Ni", "Ni", "Ga", "Ga", "Hf", "Ga", "Hf", "Hf", "Hf", "Ga", "Hf", "Hf", "Ga", "Ga", "Ni", "Ni", "Ni", "Ni", "Ni", "Ni", "Ni", "Ni", "Ni", "Ni", "Ni", "Ni", "Ga", "Ga", "Ga", "Ga", "Ga", "Ga", "Hf", "Hf", "Hf", "Hf", "Hf", "Hf", "Ni", "Ni", "Ni", "Ni", "Ni", "Ni", "Ni", "Ni", "Ni", "Ni", "Ni", "Ni"], "cartesian_positions_angstrom": [[1.597, 3.789, -17.957], [1.789, 8.044, -17.872], [6.217, 8.055, -17.804], [8.354, 5.956, -17.824], [6.242, 3.791, -17.753], [8.37, 1.633, -17.785], [1.747, 12.351, -17.828], [8.281, 10.234, -17.778], [3.899, 1.808, -17.832], [3.863, 5.823, -17.802], [6.14, 12.319, -17.762], [3.805, 10.186, -17.691], [1.576, 5.916, -16.573], [6.102, 5.888, -16.521], [1.456, 10.232, -16.451], [1.64, 1.682, -16.462], [6.074, 1.747, -16.414], [6.072, 10.142, -16.372], [8.733, 3.792, -16.241], [8.799, 8.082, -16.243], [4.263, 8.024, -16.227], [4.388, 3.794, -16.061], [4.174, 12.363, -16.172], [8.8, 12.343, -16.078], [8.519, 1.748, -14.985], [3.995, 1.699, -15.011], [8.611, 5.916, -14.98], [4.166, 5.932, -14.95], [8.393, 10.182, -14.93], [2.016, 8.062, -14.947], [2.011, 3.85, -14.936], [6.513, 7.877, -14.879], [4.202, 10.204, -14.835], [6.438, 12.4, -14.814], [1.968, 12.291, -14.794], [6.492, 3.989, -14.701], [6.347, 10.127, -13.724], [2.135, 10.071, -12.878], [2.234, 6.005, -12.906], [2.187, 1.787, -12.823], [6.793, 1.827, -12.724], [7.731, 5.814, -12.582], [5.12, 5.624, -12.52], [5.345, 11.692, -12.266], [6.292, 8.163, -12.024], [8.842, 4.913, -10.209], [8.87, 11.572, -10.098], [2.187, 3.146, -10.194], [6.789, 3.0, -10.012], [4.542, 4.721, -10.045], [4.507, 11.374, -9.803], [2.116, 9.893, -9.83], [6.851, 9.767, -9.651], [0.034, -0.035, -7.783], [6.699, 7.753, -7.762], [-0.003, 6.312, -7.864], [6.74, 1.44, -7.752], [4.445, 0.151, -7.678], [2.22, 7.821, -7.928], [4.449, 6.317, -7.856], [2.197, 1.538, -7.867], [0.0, 11.288, -5.585], [6.702, 9.564, -5.585], [0.0, 4.912, -5.585], [6.702, 3.188, -5.585], [4.468, 11.288, -5.585], [2.234, 9.564, -5.585], [4.468, 4.912, -5.585], [2.234, 3.188, -5.585], [0.0, 0.0, -3.351], [6.702, 7.841, -3.351], [0.0, 6.376, -3.351], [6.702, 1.464, -3.351], [4.468, 0.0, -3.351], [2.234, 7.841, -3.351], [4.468, 6.376, -3.351], [2.234, 1.464, -3.351], [0.0, 11.288, -1.117], [6.702, 9.564, -1.117], [0.0, 4.912, -1.117], [6.702, 3.188, -1.117], [4.468, 11.288, -1.117], [2.234, 9.564, -1.117], [4.468, 4.912, -1.117], [2.234, 3.188, -1.117], [0.0, 0.0, 1.117], [6.702, 7.841, 1.117], [0.0, 6.376, 1.117], [6.702, 1.464, 1.117], [4.468, 0.0, 1.117], [2.234, 7.841, 1.117], [4.468, 6.376, 1.117], [2.234, 1.464, 1.117], [0.0, 11.288, 3.351], [6.702, 9.564, 3.351], [0.0, 4.912, 3.351], [6.702, 3.188, 3.351], [4.468, 11.288, 3.351], [2.234, 9.564, 3.351], [4.468, 4.912, 3.351], [2.234, 3.188, 3.351], [0.0, 0.0, 5.585], [6.702, 7.841, 5.585], [0.0, 6.376, 5.585], [6.702, 1.464, 5.585], [4.468, 0.0, 5.585], [2.234, 7.841, 5.585], [4.468, 6.376, 5.585], [2.234, 1.464, 5.585], [0.032, 11.229, 7.737], [6.709, 9.582, 7.781], [0.025, 4.837, 7.778], [6.653, 3.207, 7.847], [4.478, 11.238, 7.736], [2.261, 9.543, 7.814], [4.444, 4.977, 7.907], [2.319, 3.093, 7.897], [0.188, 0.064, 9.817], [8.792, 6.651, 9.617], [4.376, 6.567, 10.05], [4.49, 12.663, 9.953], [6.784, 1.367, 10.019], [2.386, 1.436, 10.114], [6.628, 7.99, 10.129], [2.062, 7.926, 10.163], [4.398, 10.965, 12.047], [8.878, 11.403, 12.2], [6.801, 9.404, 12.652], [2.055, 9.367, 12.665], [7.631, 1.413, 12.698], [4.135, 5.976, 12.755], [1.117, 3.033, 13.071], [7.99, 5.931, 13.079], [4.495, 1.775, 13.443], [4.315, 11.971, 14.789], [3.382, 4.027, 14.792], [8.632, 12.044, 15.065], [3.649, 7.765, 15.007], [8.303, 3.893, 15.237], [5.906, 5.769, 15.011], [8.24, 7.722, 15.256], [6.589, 1.399, 15.194], [1.584, 1.593, 15.289], [6.337, 9.83, 15.253], [1.627, 5.903, 15.563], [1.722, 9.85, 15.29], [3.943, 1.601, 16.097], [5.661, 3.563, 16.032], [2.232, 12.153, 16.105], [6.401, 12.054, 16.474], [5.786, 7.783, 16.473], [4.057, 9.972, 16.488], [1.62, 3.642, 16.816], [1.485, 7.931, 16.87], [8.502, 10.018, 16.67], [8.536, 1.464, 16.727], [3.95, 5.779, 16.7], [8.736, 5.746, 17.002], [4.116, 12.187, 17.802], [3.918, 3.547, 17.92], [6.17, 1.617, 17.96], [8.322, 12.131, 18.091], [6.326, 5.546, 17.796], [1.839, 1.29, 18.081], [6.226, 9.947, 18.066], [3.839, 7.914, 18.017], [1.815, 10.249, 18.091], [1.887, 5.733, 18.389], [8.477, 3.555, 18.168], [8.3, 7.87, 18.144], [8.439, 1.472, 19.508], [8.536, 9.989, 19.446], [8.3, 5.748, 19.579], [4.079, 1.587, 19.509], [4.063, 9.925, 19.445], [4.362, 5.726, 19.29], [6.171, 3.639, 19.616], [5.916, 12.186, 19.487], [6.079, 7.74, 19.458], [1.662, 3.425, 19.568], [1.22, 12.128, 19.774], [1.567, 8.035, 19.555], [1.601, 1.476, 21.031], [1.607, 10.005, 21.028], [1.52, 5.758, 21.109], [6.106, 1.537, 20.974], [6.054, 9.927, 20.97], [6.122, 5.745, 21.027], [3.628, 12.117, 20.773], [3.851, 7.762, 20.92], [3.895, 3.738, 20.919], [8.064, 12.071, 21.054], [8.303, 7.892, 21.026], [8.388, 3.611, 21.053], [5.676, 12.135, 22.205], [6.071, 7.872, 22.487], [6.149, 3.61, 22.479], [1.411, 12.103, 22.426], [1.67, 7.91, 22.358], [1.763, 3.621, 22.403], [3.827, 1.506, 22.369], [3.833, 9.971, 22.37], [3.654, 5.767, 22.589], [8.226, 1.458, 22.515], [8.298, 9.976, 22.556], [8.087, 5.756, 22.566]]}, "structure_relaxed_in_r2scan": {"lattice_angstrom": [[8.936, 0.0, 0.0], [0.0, 12.753, 0.0], [2.137, -4.453, 41.718]], "species": ["Ga", "Ga", "Ga", "Hf", "Ga", "Hf", "Ga", "Hf", "Hf", "Hf", "Ga", "Hf", "Ni", "Ni", "Ni", "Ni", "Ni", "Ni", "Ni", "Ni", "Ni", "Ni", "Ni", "Ni", "Ga", "Ga", "Ga", "Ga", "Ga", "Hf", "Hf", "Hf", "Ga", "Hf", "Hf", "Hf", "Ni", "Te", "Te", "Te", "Te", "Zn", "Zn", "Zn", "Te", "Te", "Te", "Cd", "Cd", "Te", "Te", "Cd", "Cd", "Zn", "Te", "Zn", "Te", "Zn", "Te", "Zn", "Te", "Te", "Cd", "Te", "Cd", "Te", "Cd", "Te", "Cd", "Zn", "Te", "Zn", "Te", "Zn", "Te", "Zn", "Te", "Te", "Cd", "Te", "Cd", "Te", "Cd", "Te", "Cd", "Zn", "Te", "Zn", "Te", "Zn", "Te", "Zn", "Te", "Te", "Cd", "Te", "Cd", "Te", "Cd", "Te", "Cd", "Zn", "Te", "Zn", "Te", "Zn", "Te", "Zn", "Te", "Te", "Cd", "Te", "Cd", "Te", "Cd", "Te", "Cd", "Zn", "Zn", "Zn", "Zn", "Te", "Te", "Te", "Te", "Te", "Te", "Cd", "Cd", "Cd", "Te", "Te", "Te", "Te", "Hf", "Hf", "Hf", "Hf", "Hf", "Ga", "Hf", "Ga", "Ga", "Ga", "Ga", "Ga", "Ni", "Ni", "Ni", "Ni", "Ni", "Ni", "Ni", "Ni", "Ni", "Ni", "Ni", "Ni", "Ga", "Ga", "Hf", "Ga", "Hf", "Hf", "Hf", "Ga", "Hf", "Hf", "Ga", "Ga", "Ni", "Ni", "Ni", "Ni", "Ni", "Ni", "Ni", "Ni", "Ni", "Ni", "Ni", "Ni", "Ga", "Ga", "Ga", "Ga", "Ga", "Ga", "Hf", "Hf", "Hf", "Hf", "Hf", "Hf", "Ni", "Ni", "Ni", "Ni", "Ni", "Ni", "Ni", "Ni", "Ni", "Ni", "Ni", "Ni"], "cartesian_positions_angstrom": [[1.609, 3.796, -17.907], [1.826, 8.056, -17.86], [6.285, 8.066, -17.798], [8.355, 5.925, -17.831], [6.197, 3.799, -17.786], [8.388, 1.659, -17.791], [1.756, 12.354, -17.815], [8.273, 10.244, -17.759], [3.918, 1.803, -17.831], [3.867, 5.818, -17.797], [6.176, 12.341, -17.76], [3.786, 10.201, -17.708], [1.569, 5.914, -16.54], [6.111, 5.878, -16.479], [1.474, 10.235, -16.438], [1.682, 1.698, -16.46], [6.098, 1.762, -16.432], [6.04, 10.162, -16.377], [8.72, 3.758, -16.212], [8.786, 8.084, -16.296], [4.271, 8.008, -16.282], [4.378, 3.801, -16.062], [4.154, 12.391, -16.192], [8.771, 12.358, -16.111], [8.532, 1.728, -14.985], [4.018, 1.716, -15.003], [8.556, 5.905, -15.021], [4.165, 5.936, -14.978], [8.431, 10.198, -14.887], [2.017, 8.035, -14.97], [1.986, 3.864, -14.891], [6.544, 7.921, -14.912], [4.157, 10.199, -14.862], [6.429, 12.405, -14.829], [1.949, 12.321, -14.803], [6.476, 3.962, -14.697], [6.33, 10.149, -13.772], [2.102, 10.062, -12.924], [2.331, 6.034, -12.886], [2.157, 1.786, -12.799], [6.731, 1.822, -12.713], [7.655, 5.808, -12.643], [5.113, 5.522, -12.49], [5.576, 11.697, -12.196], [6.24, 8.176, -12.064], [8.83, 4.933, -10.231], [8.858, 11.548, -10.122], [2.17, 3.183, -10.189], [6.801, 3.012, -9.995], [4.544, 4.703, -9.982], [4.498, 11.396, -9.832], [2.128, 9.875, -9.902], [6.819, 9.748, -9.691], [0.035, -0.059, -7.809], [6.699, 7.762, -7.763], [-0.005, 6.31, -7.89], [6.75, 1.428, -7.736], [4.445, 0.153, -7.693], [2.216, 7.839, -7.939], [4.443, 6.336, -7.86], [2.188, 1.534, -7.865], [0.0, 11.288, -5.585], [6.702, 9.564, -5.585], [0.0, 4.912, -5.585], [6.702, 3.188, -5.585], [4.468, 11.288, -5.585], [2.234, 9.564, -5.585], [4.468, 4.912, -5.585], [2.234, 3.188, -5.585], [0.0, 0.0, -3.351], [6.702, 7.841, -3.351], [0.0, 6.376, -3.351], [6.702, 1.464, -3.351], [4.468, 0.0, -3.351], [2.234, 7.841, -3.351], [4.468, 6.376, -3.351], [2.234, 1.464, -3.351], [0.0, 11.288, -1.117], [6.702, 9.564, -1.117], [0.0, 4.912, -1.117], [6.702, 3.188, -1.117], [4.468, 11.288, -1.117], [2.234, 9.564, -1.117], [4.468, 4.912, -1.117], [2.234, 3.188, -1.117], [0.0, 0.0, 1.117], [6.702, 7.841, 1.117], [0.0, 6.376, 1.117], [6.702, 1.464, 1.117], [4.468, 0.0, 1.117], [2.234, 7.841, 1.117], [4.468, 6.376, 1.117], [2.234, 1.464, 1.117], [0.0, 11.288, 3.351], [6.702, 9.564, 3.351], [0.0, 4.912, 3.351], [6.702, 3.188, 3.351], [4.468, 11.288, 3.351], [2.234, 9.564, 3.351], [4.468, 4.912, 3.351], [2.234, 3.188, 3.351], [0.0, 0.0, 5.585], [6.702, 7.841, 5.585], [0.0, 6.376, 5.585], [6.702, 1.464, 5.585], [4.468, 0.0, 5.585], [2.234, 7.841, 5.585], [4.468, 6.376, 5.585], [2.234, 1.464, 5.585], [0.023, 11.229, 7.738], [6.709, 9.563, 7.808], [0.015, 4.846, 7.782], [6.641, 3.214, 7.849], [4.477, 11.214, 7.711], [2.245, 9.532, 7.838], [4.445, 4.987, 7.914], [2.313, 3.115, 7.884], [0.164, 0.081, 9.822], [8.797, 6.644, 9.642], [4.382, 6.557, 10.095], [4.488, 12.658, 9.917], [6.759, 1.381, 10.014], [2.383, 1.431, 10.062], [6.634, 7.978, 10.143], [2.074, 7.914, 10.169], [4.39, 10.978, 12.001], [8.871, 11.417, 12.199], [6.761, 9.426, 12.691], [2.056, 9.358, 12.698], [7.536, 1.414, 12.728], [4.181, 5.98, 12.847], [1.107, 2.934, 13.06], [8.095, 5.974, 13.107], [4.399, 1.746, 13.414], [4.268, 11.957, 14.757], [3.514, 4.002, 14.933], [8.626, 12.104, 15.053], [3.679, 7.744, 15.094], [8.334, 3.813, 15.186], [6.048, 5.769, 15.125], [8.253, 7.808, 15.234], [6.504, 1.424, 15.207], [1.62, 1.557, 15.292], [6.293, 9.839, 15.267], [1.593, 5.881, 15.455], [1.755, 9.877, 15.291], [4.021, 1.558, 16.1], [5.738, 3.604, 16.183], [2.239, 12.136, 16.145], [6.37, 12.037, 16.397], [5.867, 7.785, 16.545], [4.08, 9.986, 16.52], [1.521, 3.579, 16.762], [1.44, 7.937, 16.791], [8.528, 10.058, 16.653], [8.538, 1.52, 16.723], [4.094, 5.775, 16.768], [8.678, 5.761, 16.913], [4.122, 12.196, 17.804], [3.9, 3.531, 17.952], [6.172, 1.576, 18.01], [8.322, 12.158, 18.051], [6.332, 5.606, 17.968], [1.85, 1.293, 18.077], [6.253, 9.984, 18.073], [3.82, 7.926, 18.031], [1.831, 10.236, 18.089], [1.908, 5.728, 18.244], [8.41, 3.575, 18.151], [8.258, 7.882, 18.122], [8.465, 1.473, 19.498], [8.543, 9.996, 19.427], [8.519, 5.747, 19.514], [4.059, 1.565, 19.527], [4.078, 9.963, 19.423], [4.258, 5.727, 19.412], [6.157, 3.6, 19.643], [5.844, 12.174, 19.543], [6.035, 7.796, 19.491], [1.665, 3.469, 19.54], [1.209, 12.128, 19.76], [1.54, 7.994, 19.499], [1.605, 1.5, 21.014], [1.61, 9.972, 21.002], [1.578, 5.75, 21.05], [6.113, 1.53, 20.999], [6.081, 9.937, 20.97], [6.128, 5.742, 21.032], [3.584, 12.118, 20.816], [3.829, 7.812, 20.931], [3.914, 3.694, 20.967], [8.034, 12.092, 21.014], [8.297, 7.862, 20.99], [8.396, 3.634, 21.028], [5.679, 12.133, 22.216], [6.092, 7.881, 22.465], [6.215, 3.586, 22.508], [1.349, 12.09, 22.38], [1.618, 7.891, 22.369], [1.747, 3.618, 22.428], [3.814, 1.486, 22.41], [3.845, 9.978, 22.411], [3.615, 5.783, 22.546], [8.235, 1.49, 22.515], [8.322, 9.962, 22.505], [8.077, 5.764, 22.586]]}}, {"contact_face": "(110)", "contact_strains_percent": [5.9, 4.9], "area_angstrom2": 85.5, "formula": "Cd18Ga21Hf21Ni42Te44Zn20", "electron_barrier_eV": 0.63, "hole_barrier_eV": 0.85, "interface_energy_J_per_m2": 0.65, "rough_electron_barriers_at_the_semiconductors_upper_and_lower_faces_from_the_field_in_its_middle_eV": [0.56, 0.7], "k_mesh": [4, 2, 1], "largest_force_eV_per_angstrom": 0.08, "relaxation_settled": true, "thickest_mixed_layer_angstrom": 0.0, "contact_atoms": 84, "contact_atoms_over_3.6_angstrom_from_the_semiconductors": 60, "structure_from_the_learned_potential": {"lattice_angstrom": [[4.468, 6.376, 0.0], [-8.936, 6.376, 0.0], [-3.121, 0.992, 46.389]], "species": ["Hf", "Hf", "Hf", "Ga", "Ni", "Ga", "Ni", "Ni", "Ni", "Ga", "Ni", "Ni", "Ni", "Ga", "Ga", "Ni", "Ni", "Ga", "Ni", "Ni", "Hf", "Ni", "Hf", "Hf", "Te", "Te", "Te", "Te", "Te", "Te", "Te", "Zn", "Zn", "Zn", "Cd", "Cd", "Cd", "Te", "Te", "Te", "Zn", "Te", "Zn", "Te", "Zn", "Te", "Te", "Cd", "Te", "Cd", "Te", "Cd", "Zn", "Te", "Zn", "Te", "Zn", "Te", "Te", "Cd", "Te", "Cd", "Te", "Cd", "Zn", "Te", "Zn", "Te", "Zn", "Te", "Te", "Cd", "Te", "Cd", "Te", "Cd", "Zn", "Te", "Zn", "Te", "Zn", "Te", "Te", "Cd", "Te", "Cd", "Te", "Cd", "Zn", "Te", "Zn", "Te", "Zn", "Te", "Cd", "Cd", "Te", "Cd", "Te", "Te", "Te", "Zn", "Te", "Zn", "Te", "Te", "Hf", "Hf", "Hf", "Ni", "Ni", "Ni", "Ni", "Ga", "Ga", "Ni", "Ni", "Ga", "Ni", "Ni", "Ni", "Ni", "Ni", "Ga", "Ni", "Ga", "Ga", "Hf", "Hf", "Hf", "Ni", "Ni", "Ni", "Ga", "Ga", "Ga", "Ni", "Ni", "Ni", "Hf", "Hf", "Hf", "Ni", "Ni", "Ni", "Ga", "Ga", "Ga", "Ni", "Ni", "Ni", "Hf", "Hf", "Hf", "Ni", "Ni", "Ni", "Ga", "Ga", "Ga", "Ni", "Ni", "Ni", "Hf", "Hf", "Hf"], "cartesian_positions_angstrom": [[2.189, 5.34, -19.683], [-5.184, 7.604, -19.636], [-3.783, 3.248, -19.65], [-2.249, 8.71, -19.471], [-2.883, 5.891, -19.432], [-0.846, 4.248, -19.33], [-6.114, 4.946, -19.498], [-1.35, 1.656, -19.407], [-0.148, 6.798, -19.42], [-8.182, 6.474, -19.342], [-4.348, 10.3, -19.444], [1.331, 2.625, -19.384], [-3.538, 7.741, -17.694], [-4.535, 5.5, -17.682], [1.531, 7.351, -17.65], [3.541, 5.875, -17.631], [0.817, 4.886, -17.609], [-6.079, 9.811, -17.607], [-0.591, 8.632, -17.64], [-6.566, 7.174, -17.563], [-1.483, 6.3, -17.324], [-2.592, 3.526, -17.416], [-0.052, 2.175, -17.27], [-2.902, 10.541, -17.254], [-4.533, 8.65, -15.667], [-8.223, 6.355, -15.638], [-4.816, 3.695, -15.679], [-0.735, 4.262, -15.484], [-2.218, 7.897, -12.548], [2.227, 7.933, -12.544], [-6.694, 7.969, -12.436], [0.016, 6.785, -11.743], [-0.008, 0.447, -11.751], [-4.462, 6.815, -11.726], [-2.228, 9.521, -10.216], [-2.233, 3.136, -10.196], [-6.686, 9.554, -10.119], [-4.451, 11.279, -9.991], [-4.463, 4.88, -9.986], [-0.008, 4.884, -9.969], [-4.462, 6.393, -7.779], [-2.239, 7.876, -7.867], [-8.929, 6.396, -7.777], [-6.696, 7.859, -7.831], [-0.005, 6.407, -7.773], [2.237, 7.865, -7.859], [-4.468, 4.912, -5.585], [-2.234, 9.564, -5.585], [-4.468, 11.288, -5.585], [2.234, 3.188, -5.585], [0.0, 4.912, -5.585], [-2.234, 3.188, -5.585], [-4.468, 6.376, -3.351], [-2.234, 7.841, -3.351], [-8.936, 6.376, -3.351], [-6.702, 7.841, -3.351], [0.0, 6.376, -3.351], [2.234, 7.841, -3.351], [-4.468, 4.912, -1.117], [-2.234, 9.564, -1.117], [-4.468, 11.288, -1.117], [2.234, 3.188, -1.117], [0.0, 4.912, -1.117], [-2.234, 3.188, -1.117], [-4.468, 6.376, 1.117], [-2.234, 7.841, 1.117], [-8.936, 6.376, 1.117], [-6.702, 7.841, 1.117], [0.0, 6.376, 1.117], [2.234, 7.841, 1.117], [-4.468, 4.912, 3.351], [-2.234, 9.564, 3.351], [-4.468, 11.288, 3.351], [2.234, 3.188, 3.351], [0.0, 4.912, 3.351], [-2.234, 3.188, 3.351], [-4.468, 6.376, 5.585], [-2.234, 7.841, 5.585], [-8.936, 6.376, 5.585], [-6.702, 7.841, 5.585], [0.0, 6.376, 5.585], [2.234, 7.841, 5.585], [-4.478, 4.928, 7.835], [-2.207, 9.543, 7.811], [-4.435, 11.266, 7.746], [2.254, 3.188, 7.811], [-0.013, 4.889, 7.853], [-2.265, 3.188, 7.814], [-8.887, 6.391, 9.893], [2.203, 7.75, 9.994], [-4.432, 6.381, 10.069], [-2.235, 7.842, 10.07], [-0.06, 6.321, 10.114], [-6.65, 7.884, 10.091], [2.344, 3.542, 12.017], [-2.429, 9.76, 12.132], [-4.445, 11.635, 12.186], [-2.186, 2.992, 12.225], [-4.405, 4.75, 12.231], [-0.108, 4.888, 12.433], [-2.586, 7.905, 14.372], [-3.752, 5.419, 14.702], [2.068, 7.718, 14.803], [-0.743, 5.891, 14.875], [-5.956, 9.6, 14.955], [-7.013, 5.238, 15.397], [-4.675, 7.667, 16.719], [2.688, 5.602, 16.696], [-3.139, 3.329, 16.736], [-2.412, 5.788, 16.788], [-4.201, 10.281, 16.846], [0.359, 6.953, 16.862], [-4.96, 5.031, 16.768], [-1.64, 8.59, 16.847], [-0.254, 4.393, 17.046], [-0.989, 1.901, 17.091], [1.885, 3.049, 17.185], [-7.835, 7.142, 16.988], [-3.24, 8.59, 18.67], [4.102, 6.175, 18.788], [-0.322, 9.392, 18.695], [1.305, 5.155, 18.825], [-6.183, 7.366, 18.855], [-5.439, 9.93, 18.92], [-1.868, 3.849, 18.927], [-3.906, 5.559, 18.85], [1.847, 7.65, 18.845], [-2.43, 11.071, 18.576], [-1.102, 6.62, 18.923], [0.444, 2.414, 19.12], [-2.524, 5.782, 20.948], [-3.86, 10.429, 20.78], [-1.313, 1.84, 20.889], [-7.649, 6.543, 20.771], [-0.277, 4.536, 20.824], [-1.771, 8.871, 20.719], [0.56, 7.006, 20.923], [-5.5, 5.183, 20.771], [2.221, 2.789, 20.966], [-4.549, 7.697, 20.851], [2.762, 5.559, 20.987], [-3.415, 3.358, 20.955], [-6.285, 6.898, 22.798], [1.161, 4.544, 22.801], [-0.411, 8.737, 22.824], [1.913, 7.715, 22.888], [-4.036, 5.624, 22.838], [-5.328, 9.839, 22.794], [-2.863, 7.959, 22.792], [4.637, 5.796, 22.825], [-1.504, 3.715, 22.801], [0.487, 2.095, 22.897], [-0.925, 6.304, 23.076], [-2.279, 10.657, 23.012], [-1.294, 1.934, 24.946], [-2.842, 6.188, 24.94], [-4.245, 10.486, 24.87], [-1.668, 8.503, 24.97], [-7.612, 6.46, 24.926], [-0.181, 4.22, 24.922], [2.155, 3.143, 24.807], [0.679, 7.429, 24.966], [-5.305, 5.38, 24.959], [-3.316, 3.537, 24.752], [-4.722, 7.822, 24.759], [2.692, 5.637, 24.713]]}, "structure_relaxed_in_r2scan": {"lattice_angstrom": [[4.468, 6.376, 0.0], [-8.936, 6.376, 0.0], [-3.142, 1.049, 46.404]], "species": ["Hf", "Hf", "Hf", "Ga", "Ni", "Ga", "Ni", "Ni", "Ni", "Ga", "Ni", "Ni", "Ni", "Ga", "Ga", "Ni", "Ni", "Ga", "Ni", "Ni", "Hf", "Ni", "Hf", "Hf", "Te", "Te", "Te", "Te", "Te", "Te", "Te", "Zn", "Zn", "Zn", "Cd", "Cd", "Cd", "Te", "Te", "Te", "Zn", "Te", "Zn", "Te", "Zn", "Te", "Te", "Cd", "Te", "Cd", "Te", "Cd", "Zn", "Te", "Zn", "Te", "Zn", "Te", "Te", "Cd", "Te", "Cd", "Te", "Cd", "Zn", "Te", "Zn", "Te", "Zn", "Te", "Te", "Cd", "Te", "Cd", "Te", "Cd", "Zn", "Te", "Zn", "Te", "Zn", "Te", "Te", "Cd", "Te", "Cd", "Te", "Cd", "Zn", "Te", "Zn", "Te", "Zn", "Te", "Cd", "Cd", "Te", "Cd", "Te", "Te", "Te", "Zn", "Te", "Zn", "Te", "Te", "Hf", "Hf", "Hf", "Ni", "Ni", "Ni", "Ni", "Ga", "Ga", "Ni", "Ni", "Ga", "Ni", "Ni", "Ni", "Ni", "Ni", "Ga", "Ni", "Ga", "Ga", "Hf", "Hf", "Hf", "Ni", "Ni", "Ni", "Ga", "Ga", "Ga", "Ni", "Ni", "Ni", "Hf", "Hf", "Hf", "Ni", "Ni", "Ni", "Ga", "Ga", "Ga", "Ni", "Ni", "Ni", "Hf", "Hf", "Hf", "Ni", "Ni", "Ni", "Ga", "Ga", "Ga", "Ni", "Ni", "Ni", "Hf", "Hf", "Hf"], "cartesian_positions_angstrom": [[2.179, 5.346, -19.655], [-5.176, 7.623, -19.609], [-3.781, 3.242, -19.606], [-2.238, 8.731, -19.48], [-2.939, 5.837, -19.451], [-0.857, 4.23, -19.352], [-6.088, 5.013, -19.519], [-1.428, 1.61, -19.415], [-0.073, 6.831, -19.425], [-8.171, 6.52, -19.377], [-4.386, 10.358, -19.446], [1.359, 2.681, -19.376], [-3.515, 7.717, -17.716], [-4.553, 5.504, -17.664], [1.53, 7.31, -17.583], [3.59, 5.904, -17.665], [0.79, 4.837, -17.633], [-6.063, 9.836, -17.595], [-0.564, 8.618, -17.628], [-6.555, 7.228, -17.54], [-1.478, 6.256, -17.359], [-2.59, 3.578, -17.403], [-0.073, 2.163, -17.295], [-2.902, 10.548, -17.265], [-4.566, 8.599, -15.707], [-8.216, 6.353, -15.641], [-4.823, 3.709, -15.683], [-0.716, 4.258, -15.474], [-2.225, 7.896, -12.527], [2.219, 7.91, -12.554], [-6.698, 7.972, -12.443], [0.012, 6.774, -11.74], [-0.007, 0.442, -11.751], [-4.472, 6.818, -11.713], [-2.232, 9.521, -10.22], [-2.236, 3.122, -10.225], [-6.691, 9.549, -10.13], [-4.454, 11.273, -9.983], [-4.461, 4.873, -9.98], [-0.013, 4.874, -9.964], [-4.459, 6.393, -7.783], [-2.236, 7.88, -7.862], [-8.932, 6.399, -7.782], [-6.694, 7.862, -7.83], [-0.005, 6.404, -7.78], [2.234, 7.871, -7.86], [-4.468, 4.912, -5.585], [-2.234, 9.564, -5.585], [-4.468, 11.288, -5.585], [2.234, 3.188, -5.585], [0.0, 4.912, -5.585], [-2.234, 3.188, -5.585], [-4.468, 6.376, -3.351], [-2.234, 7.841, -3.351], [-8.936, 6.376, -3.351], [-6.702, 7.841, -3.351], [0.0, 6.376, -3.351], [2.234, 7.841, -3.351], [-4.468, 4.912, -1.117], [-2.234, 9.564, -1.117], [-4.468, 11.288, -1.117], [2.234, 3.188, -1.117], [0.0, 4.912, -1.117], [-2.234, 3.188, -1.117], [-4.468, 6.376, 1.117], [-2.234, 7.841, 1.117], [-8.936, 6.376, 1.117], [-6.702, 7.841, 1.117], [0.0, 6.376, 1.117], [2.234, 7.841, 1.117], [-4.468, 4.912, 3.351], [-2.234, 9.564, 3.351], [-4.468, 11.288, 3.351], [2.234, 3.188, 3.351], [0.0, 4.912, 3.351], [-2.234, 3.188, 3.351], [-4.468, 6.376, 5.585], [-2.234, 7.841, 5.585], [-8.936, 6.376, 5.585], [-6.702, 7.841, 5.585], [0.0, 6.376, 5.585], [2.234, 7.841, 5.585], [-4.479, 4.937, 7.835], [-2.204, 9.541, 7.819], [-4.436, 11.266, 7.739], [2.25, 3.188, 7.822], [-0.013, 4.89, 7.847], [-2.27, 3.192, 7.823], [-8.891, 6.397, 9.883], [2.194, 7.753, 9.992], [-4.422, 6.387, 10.084], [-2.224, 7.854, 10.076], [-0.063, 6.305, 10.128], [-6.649, 7.886, 10.091], [2.342, 3.535, 12.032], [-2.415, 9.809, 12.118], [-4.458, 11.649, 12.172], [-2.205, 2.986, 12.25], [-4.396, 4.786, 12.252], [-0.108, 4.873, 12.436], [-2.574, 7.948, 14.32], [-3.687, 5.446, 14.732], [2.039, 7.708, 14.843], [-0.809, 5.91, 14.876], [-5.919, 9.615, 14.989], [-6.986, 5.322, 15.373], [-4.673, 7.666, 16.74], [2.689, 5.591, 16.733], [-3.152, 3.306, 16.79], [-2.369, 5.748, 16.823], [-4.152, 10.321, 16.844], [0.313, 6.974, 16.868], [-4.953, 5.064, 16.761], [-1.722, 8.51, 16.82], [-0.266, 4.402, 17.019], [-0.976, 1.928, 17.106], [1.815, 3.075, 17.156], [-7.84, 7.142, 16.986], [-3.22, 8.588, 18.697], [4.107, 6.199, 18.78], [-0.395, 9.263, 18.653], [1.25, 5.118, 18.831], [-6.186, 7.349, 18.863], [-5.44, 9.902, 18.874], [-1.79, 3.901, 18.931], [-3.902, 5.561, 18.832], [1.847, 7.623, 18.82], [-2.41, 11.058, 18.605], [-1.087, 6.612, 18.968], [0.455, 2.416, 19.141], [-2.582, 5.686, 20.914], [-3.845, 10.384, 20.768], [-1.288, 1.736, 20.885], [-7.658, 6.54, 20.785], [-0.264, 4.525, 20.863], [-1.768, 8.882, 20.749], [0.644, 6.949, 20.919], [-5.466, 5.212, 20.797], [2.255, 2.784, 20.961], [-4.532, 7.69, 20.845], [2.783, 5.491, 20.943], [-3.422, 3.293, 20.886], [-6.273, 6.944, 22.824], [1.178, 4.594, 22.823], [-0.399, 8.782, 22.867], [1.921, 7.687, 22.89], [-4.023, 5.602, 22.847], [-5.297, 9.797, 22.807], [-2.916, 8.029, 22.841], [4.595, 5.811, 22.833], [-1.574, 3.737, 22.816], [0.486, 2.126, 22.852], [-0.952, 6.343, 22.999], [-2.296, 10.687, 22.98], [-1.243, 1.911, 24.932], [-2.809, 6.184, 24.915], [-4.204, 10.476, 24.868], [-1.695, 8.556, 24.981], [-7.633, 6.506, 24.918], [-0.199, 4.27, 24.906], [2.124, 3.117, 24.786], [0.645, 7.375, 24.926], [-5.31, 5.35, 24.938], [-3.306, 3.517, 24.81], [-4.739, 7.821, 24.822], [2.701, 5.627, 24.751]]}}], "notes_on_the_results": {"notes": ["in cells 1, 2 and 3 the two interfaces together are rich in the semiconductor's anions, as the search could choose among a face's endings and add atoms; a real contact with fewer to draw on could have another barrier", "the chemical potentials given are in the middle of the range that the two crystals allow; the search could add or remove atoms at those, as if from a reservoir, and the interface energy includes what that gained; had the two crystals been their only source, with pure elements left over, the same cells would give about 1.2 J/m², or less if those elements reacted in turn"]}, "run_times": ["structure search with the learned potential PET-MAD, 3 runs (111 to 206 atoms): 440 to 1,266 s each on 16 vCPUs (AMD EPYC).", "r²SCAN relaxation in our DFT code (111 atoms): 317 s on 16 vCPUs (AMD EPYC).", "r²SCAN single point in our DFT code (111 atoms): 1,092 s on 16 vCPUs (AMD EPYC).", "r²SCAN relaxation in our DFT code, 2 runs (166 to 206 atoms): 166 to 447 s each on 60 vCPUs (AMD EPYC).", "r²SCAN single point in our DFT code, 2 runs (166 to 206 atoms): 166 to 1,044 s each on 60 vCPUs (AMD EPYC, Intel Xeon)."]}